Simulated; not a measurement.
{"formula": "Zr4AsP2", "space_group": "Cmcm", "property": "electric field gradients and quadrupole couplings", "method": {"name": "r²SCAN", "program": "dft", "known_error": "In our tests on 74 crystals, 83 quadrupole couplings of various elements lay typically 10% from the measured ones, and within 25% four times in five, though small ones can be far off."}, "notes": ["The gradients are for atoms at rest. Vzz is the tensor's principal value of largest size. A coupling is the size of eQVzz/h, for the isotope's tabulated quadrupole moment Q (Stone, IAEA, INDC(NDS)-0833, 2021). A site's number counts its element's sites in the structure's order."], "caution": "Some of these results are doubtful; see the notes after them.", "values": {"sites": {"Zr1": {"Vzz_1e21_V_per_m2": 10.8, "asymmetry": 0.02, "isotope": "91Zr", "quadrupole_coupling_size_MHz": 45.9, "highest_NQR_line_MHz": 13.8}, "Zr2": {"Vzz_1e21_V_per_m2": -4.89, "asymmetry": 0.3, "isotope": "91Zr", "quadrupole_coupling_size_MHz": 20.8, "highest_NQR_line_MHz": 6.14}, "Zr3": {"Vzz_1e21_V_per_m2": -6.01, "asymmetry": 0.1, "isotope": "91Zr", "quadrupole_coupling_size_MHz": 25.6, "highest_NQR_line_MHz": 7.66}, "As": {"Vzz_1e21_V_per_m2": 9.7, "asymmetry": 0.43, "Vzz_axis": "along c", "isotope": "75As", "quadrupole_coupling_size_MHz": 72.9, "highest_NQR_line_MHz": 37.6}, "P": {"Vzz_1e21_V_per_m2": -1.7, "asymmetry": 0.28}}}, "structure": {"cell": {"a": 3.742, "b": 11.979, "c": 12.361}, "sites": [["Zr", "4a", 0, 0, 0], ["Zr", "4c", 0, 0.4418, 0.25], ["Zr", "8f", 0, 0.2719, 0.6201], ["As", "4c", 0, 0.1052, 0.25], ["P", "8f", 0, 0.3632, 0.0624]], "relaxed_in": "r²SCAN", "starting_structure": "a calculated one from the Alexandria database"}, "ground_state": {"method": "r²SCAN", "program": "dft", "energy_above_hull_meV_per_atom": 100, "magnetic_order": "none"}, "notes_on_the_results": {"notes": ["By Löwdin's projections, As's p orbital along the axis of Vzz holds 1.27 electrons, and the two across it 1.32 each on average. These counts move charge from anions to cations, so they compare only between sites with like neighbours, and to about 0.03 electron. In our tests an imbalance of under 0.2 electron followed the gradient poorly.", "At Zr1, Zr2, Zr3 and P, a coarser mesh of k-points may change the gradient by up to a quarter, or by 0.04 × 10²¹ V/m² where it is small."]}, "run_times": {"this_property": ["r²SCAN single point with electric field gradients, 2 runs (14 atoms): 15 s (324 k-points) and 26 s (768 k-points) on 16 vCPUs (Intel Xeon).", "r²SCAN single point (14 atoms, 324 k-points): 24 s on 16 vCPUs (Intel Xeon).", "Together these used 17 vCPU-minutes."]}}